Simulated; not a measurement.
{"formula": "PdBi", "space_group": "P6_3/mmc", "property": "phonon-limited electrical resistivity", "method": {"name": "Harmonic phonons and their coupling to the electrons by linear response in PBEsol, with spin–orbit coupling, and then the Boltzmann equation, whose result our own script scales to the converged plasma energy", "program": "dft", "known_error": "In our tests on 16 heavy metals it gave 0.6 to 1.3 times the measured resistivities, and typically 0.85 times."}, "notes": ["The mesh of phonons stands for a supercell 11 Å wide. The electrons' smearing of 0.4 eV, with which the phonons were calculated, can hide a weak charge-density wave. For the sums over the Fermi surface, the phonons and their coupling were interpolated onto a much denser mesh.", "The resistivity that is given without an axis is the inverse of the conductivity's mean over directions, the mean free path is a mean too, and the plasma energy a root mean square.", "Spin fluctuations are left out, and if they are strong here they would add to the resistivity.", "In our tests on 19 superconductors, which were without spin–orbit coupling, λ in PBEsol missed the value inferred from experiment by a factor of 1.4 on average.", "It's in PBEsol since we don't run r²SCAN's linear response with spin–orbit coupling."], "caution": "Some of these results are doubtful; see the notes after them.", "values": {"resistivity_300K_microohm_cm": 15, "resistivity_by_axis_300K_microohm_cm": {"a": 13, "c": 18}, "resistivity_rise_300K_percent_per_K": 0.34, "resistivity_77K_microohm_cm": 3.1, "resistivity_of_8nm_wire_along_best_of_three_axes_300K_microohm_cm": 27, "current_weighted_mean_free_path_300K_nm": 8.8, "drude_lifetime_300K_fs": 9.3, "electronic_thermal_conductivity_by_wiedemann_franz_300K_W_per_m_K": 50, "plasma_energy_eV": 6.0, "plasma_energy_by_axis_eV": {"a": 6.2, "c": 5.6}, "root_mean_square_fermi_speed_1e6_m_per_s": 0.78, "states_of_both_spins_at_fermi_level_per_eV_per_atom": 0.5, "electron_phonon_coupling_lambda": 0.45, "transport_electron_phonon_coupling": 0.44, "phonon_energy_below_which_half_of_the_transport_coupling_lies_meV": 8.9, "phonon_energy_below_which_half_of_the_resistivity_at_77K_lies_meV": 7.9}, "structure": {"cell": {"a": 4.265, "c": 5.747}, "sites": [["Pd", "2a", 0, 0, 0], ["Bi", "2c", "1/3", "2/3", 0.25]], "relaxed_in": "r²SCAN", "starting_structure": "a measured one from the Crystallography Open Database"}, "ground_state": {"method": "r²SCAN", "program": "dft", "energy_above_hull_meV_per_atom": 0, "magnetic_order": "none"}, "notes_on_the_results": {"notes": ["The values aren't for the structure given, but for the one to which it relaxes again in PBEsol without spin–orbit coupling, where its volume is 2.4% smaller.", "In μΩ cm, the resistivity is 1207 times the transport coupling, λ_tr, over the square of the plasma energy in eV, times 0.99 for how fully 300 K excites the phonons, and times 1.00 for the rest: the current favours the states that scatter least, and the bands change within kT of the Fermi level. The rise with temperature and the value at 77 K are by Ziman's formula, which at 77 K lay 10 to 80% above the full Boltzmann equation in our tests.", "The wire is a square one along a, the best of three directions at right angles, whose walls scatter every electron diffusely. Wires in other directions may differ: in our two tests on cubic metals, they gave up to 7% more in NiAl, and about twice as much in ReO₃.", "The mean free path isn't scaled to the converged plasma energy, and its convergence with the mesh for the Fermi surface wasn't checked. With an eighth of the points on the mesh for the Fermi surface, the resistivity comes out 3% higher, and changes by up to 3% along single directions, and the wire's differs by 7%. The full mesh's density of states is within 3% of the converged one. The phonons' own mesh wasn't refined. At q = (0.5, 0, 0) and q = (0.5, 0, 0.5) in the reciprocal axes of the cell that is given, where a distortion would double the primitive cell, the phonons are merely interpolated, so an instability there could be missed."]}, "run_times": {"this_property": ["PBEsol single point (4 atoms, 108 k-points): 4 s on 4 vCPUs (AMD EPYC).", "PBEsol relaxation, 2 runs (4 atoms): 10 s (567 k-points, 5 steps) and 16 s (3,072 k-points, 4 steps) on 4 vCPUs (AMD EPYC).", "PBEsol+SOC DFPT electron–phonon coupling with its ground state, Boltzmann resistivity and Eliashberg equations (4 atoms, 486 k-points, 18-point q-mesh, 9,216-point fine k- and q-mesh): 11 min on 60 vCPUs (AMD EPYC).", "Together these used 11 vCPU-hours."]}}